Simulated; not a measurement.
{"formula": "Lu5In3", "space_group": "P6_3/mcm", "property": "relaxed structure and ground state", "method": {"name": "optB86b-vdW", "program": "VASP 6.6.1", "in_general": "The crystal is relaxed with density functional theory in VASP, a plane-wave PAW code, using optB86b-vdW, a nonlocal van der Waals functional, with spin. DFT starts from a learned potential's guess (PET-MAD or PET-OMat) where that lies near the starting structure, and from the starting structure too where the guess goes far. A few collinear magnetic orders are tried wherever a moment survives, and the relaxation keeps the starting symmetry unless such an order lowers it. All this is at 0 K, for perfectly ordered crystals, without zero-point energy, spin–orbit coupling or a Hubbard U. VASP gives the energies, forces and stresses, and our own optimiser moves the atoms and the cell, with the stress corrected for the finite cutoff."}, "structure": {"cell": {"a": 8.791, "c": 6.297}, "sites": [["Lu", "4d", "1/3", "2/3", 0], ["Lu", "6g", 0.234, 0, 0.25], ["In", "6g", 0.5986, 0, 0.25]], "relaxed_in": "optB86b-vdW", "starting_structure": "a calculated one from the Materials Project", "before_relaxation": {"space_group": "P6_3/mcm", "cell": {"a": 8.863, "c": 6.501}, "sites": [["Lu", "4d", "1/3", "2/3", 0], ["Lu", "6g", 0.2491, 0, 0.25], ["In", "6g", 0.6073, 0, 0.25]]}}, "values": {"volume_Å3_per_atom": 26.34, "density_g_per_cm3": 9.61, "formation_energy_eV_per_atom": -0.345, "band_gap_eV": 0.0, "magnetic_order": "none"}, "notes_on_the_results": {"notes": ["Relaxed Lu₅In₃: space group P6_3/mcm, 16 atoms in the primitive cell, 26.34 Å³ per atom, 9.61 g/cm³", "Neighbours: Lu1 has 6 In at 3.11 Å and 8 Lu (2 at 3.15 and 6 at 3.79 Å). Lu2 has 5 In (2 at 3.07, 1 at 3.20 and 2 at 3.48 Å) and 10 Lu (2 at 3.56, 4 at 3.76 and 4 at 3.79 Å). In has 9 Lu at 3.07 to 3.48 Å and 2 In at 3.59 Å.", "Formation energy: −0.345 eV per atom, from hcp Lu (space group P6_3/mmc) and tetragonal In (space group I4/mmm).", "Magnetism: no moments. No lower state came from starting with parallel or opposed spins.", "Band gap (optB86b-vdW): none, so it is a metal. The density of states at the Fermi level, averaged over about 0.1 eV, is 1.16 per eV per atom."]}, "run_times": {"this_calculation": ["VASP, optB86b-vdW single point, 11 runs: from 1.9 min (16 atoms, 12 k-points, spin-polarised, light settings) to 45 min (32 atoms, 48 k-points, spin-polarised, light settings) on 32 vCPUs, summing to 92 min.", "The learned potential PET-OMat, finite-difference Hessian to precondition DFT's relaxation (16 atoms): 9 s on 4 vCPUs (AMD EPYC).", "VASP, optB86b-vdW relaxation (16 atoms, 80 k-points, 4 steps): 8.7 min on 32 vCPUs (Intel Xeon).", "VASP, optB86b-vdW single point with band energies (16 atoms, 175 k-points, bands at 47 k-points): 9.8 min on 32 vCPUs (Intel Xeon).", "Together these used 59 vCPU-hours."]}}